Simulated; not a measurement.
{"formula": "HfNiGa2", "space_group": "I4mm", "property": "orbital make-up of the electronic states", "method": {"name": "r²SCAN, with Löwdin's projections of the states", "program": "our DFT code", "known_error": "In our tests on 61 crystals, our DFT code and VASP agreed within 0.05 eV on a centre and 1 point on a share nine times in ten, but another choice of orbitals often changes a share by 10 to 60% of itself, and typically moves a centre by 0.1 eV, or by 0.3 for an early metal's d and 0.7 for a metal's p."}, "notes": ["Our DFT code projects the states on free atoms' orbitals, made orthogonal by Löwdin's method, and our own script averages over energy, so counts and shares are approximate.", "A shell's centre is the mean energy of the middle 80% of its filled states, over all its element's atoms, and its marks are the means around their 10% and 90% points. Its count includes its share of the bonds, so a formally empty shell has one too.", "Energies are from the Fermi level, and states are counted down to −12 eV, or −17 for Hf 5d, Ga 4s and Ga 4p. A shell may have gaps between its marks, so its centre is a mean and needn't be a level. Weight in a distant band can pull a mark far out, and the centre too.", "Densities of states are of both spins, and are converged to about 5%, except beside narrow peaks and in dips. Those at the Fermi level are averaged over about 0.1 eV, so beside a steep edge they take in its tail.", "The rest of the states lies in shells that aren't named, such as most elements' outer s, or in no orbital, as between the atoms. Most metals' empty p shells aren't projected on, so their neighbours' counts and shares take in part of that weight.", "These states are calculated without spin–orbit coupling, which would split Hf 5d."], "structure": {"cell": {"a": 12.2, "c": 8.041}, "sites": [["Hf", "2a", 0, 0, 0], ["Hf", "2a", 0, 0, 0.4375], ["Hf", "8c", 0.203, 0.203, 0.5671], ["Hf", "8d", 0.2865, 0, 0.0591], ["Ni", "4b", 0, 0.5, 0.332], ["Ni", "8c", 0.1624, 0.1624, 0.9043], ["Ni", "8d", 0.2168, 0, 0.4154], ["Ga", "8c", 0.1334, 0.1334, 0.2195], ["Ga", "8d", 0.1579, 0, 0.7266], ["Ga", "8d", 0.3824, 0, 0.5791], ["Ga", "16e", 0.1416, 0.3517, 0.3153]], "relaxed_in": "r²SCAN", "starting_structure": "a measured one from the Crystallography Open Database"}, "values": {"filled_shells": {"Hf 5d": {"electrons_per_atom": 3.1, "centre_eV": -3.03, "lower_mark_eV": -7.2, "upper_mark_eV": -0.7}, "Ni 3d": {"electrons_per_atom": 8.8, "centre_eV": -2.64, "lower_mark_eV": -3.8, "upper_mark_eV": -1.5}, "Ga 4s": {"electrons_per_atom": 1.0, "centre_eV": -7.51, "lower_mark_eV": -10.5, "upper_mark_eV": -3.4}, "Ga 4p": {"electrons_per_atom": 2.3, "centre_eV": -4.05, "lower_mark_eV": -8.6, "upper_mark_eV": -1.2}}, "states_at_the_fermi_level_per_eV_per_atom": 0.34, "mean_states_per_eV_per_atom_in_ranges_from_the_fermi_level": {"−1.5 to 0 eV": 0.42, "−0.3 to 0 eV": 0.26, "0 to 0.3 eV": 0.36, "0 to 1.5 eV": 0.51}, "shares_at_the_fermi_level_percent": {"Hf 5d": 47, "Ni 3d": 25, "Ga 4p": 20, "Ga 4s": 3, "the rest": 5}, "states_at_the_fermi_level_per_eV_per_atom_of_its_element": {"Hf 5d": 0.63, "Ni 3d": 0.33, "Ga 4s": 0.022, "Ga 4p": 0.13}}, "ground_state": {"method": "r²SCAN", "program": "our DFT code", "energy_above_hull_meV_per_atom": 0, "magnetic_order": "none"}, "notes_on_the_results": {"notes": ["Within 1.5 eV of the Fermi level the density of states, per eV and atom and averaged over about 0.1 eV, is highest (0.73) at −1.25 eV. Within 1.5 eV of the Fermi level it is lowest (0.24) at −0.15 eV."]}, "run_times": {"this_property": ["Our DFT code, r²SCAN single point with density of states (40 atoms, 6×6×6 k-mesh, 10×10×10 k-mesh for the density of states): 14 min on 16 vCPUs (AMD EPYC)."]}}